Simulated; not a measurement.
{"formula": "KNaNbOF5", "space_group": "P4/nmm", "property": "effective masses", "method": {"name": "r²SCAN without spin–orbit coupling or phonons, as the bare bands' conductivity masses, averaged over each edge's carriers at 300 K", "program": "The DFT code and BoltzTraP2 26.3.1"}, "notes": ["A carrier's mass is the harmonic mean over directions.", "The distance to the next band is the least at one k-point, among the states within 0.1 eV of the edge.", "Values are capped at 50 mₑ. A heavier mass is only rough, and the interpolation's noise can make it far too light.", "The remaining notes are on the crystal's structure and ground state.", "In a wide-gap oxide of Ti, V, Nb, Ta, Mo or W, the gap in r²SCAN is typically 0 to 15% below the measured edge of absorption, by our tests."], "caution": "Some of these results are doubtful; see the notes after them.", "structure": {"origin_choice": 2, "cell": {"a": 5.918, "c": 8.514}, "sites": [["K", "2a", 0.75, 0.25, 0], ["Na", "2c", 0.25, 0.25, 0.266], ["Nb", "2c", 0.25, 0.25, 0.736], ["O", "2c", 0.25, 0.25, 0.5336], ["F", "2c", 0.25, 0.25, 0.9905], ["F", "8j", 0.0191, 0.0191, 0.7751]], "relaxed_in": "r²SCAN", "starting_structure": "a calculated one from the Materials Project"}, "values": {"electron_mass_mₑ": 17, "electron_masses_by_direction_mₑ": {"in the ab plane": 11, "along c": "over 50"}, "electron_density_of_states_mass_mₑ": 16, "effective_density_of_conduction_states_at_300_K_per_cm3": 1.6e+21, "conduction_bottom_at": "Γ", "distance_to_the_next_conduction_band_eV": 0.0, "hole_mass_mₑ": 13, "hole_masses_by_direction_mₑ": {"in the ab plane": "over 50", "along c": 5.1}, "hole_density_of_states_mass_mₑ": 29, "effective_density_of_valence_states_at_300_K_per_cm3": 3.9e+21, "valence_top_at": "X", "distance_to_the_next_valence_band_eV": 0.0}, "ground_state": {"method": "r²SCAN", "program": "dft", "energy_above_hull_meV_per_atom": 9, "magnetic_order": "none"}, "notes_on_the_results": {"notes": ["Electrons, whose edge lies at Γ: 11.4 mₑ in the ab plane and 8400 along c, with a harmonic mean of 17.1. Their density-of-states mass, with all bands and valleys, is 16.0 mₑ. At the edge's own wavevector, the next band lies 0.02 eV higher. Among the states within 0.1 eV of the edge, that vertical distance falls to zero.", "Holes, whose edge lies at X: 57 mₑ in the ab plane and 5.12 along c, with a harmonic mean of 13.0. Their density-of-states mass, with all bands and valleys, is 29.0 mₑ. Two bands meet at the edge.", "HSE06 puts the valence top at Γ, so the holes' masses may differ from these."], "on_the_method": {"known_error": "We have no test on bands as narrow as its electrons' and holes', whose masses depend strongly on the functional, and whose real carriers often hop as small polarons."}}, "run_times": {"this_property": ["r²SCAN single point with band energies, 2 runs (18 atoms, 36 k-points): 7 s (bands at 1 k-point) and 14 s (bands at 30 k-points) on 4 vCPUs (AMD EPYC).", "r²SCAN single point with band energies, 4 runs (18 atoms, 36 k-points): from 9 s (bands at 67 k-points) to 22 s (bands at 320 k-points) on 16 vCPUs (AMD EPYC), summing to 60 s.", "BoltzTraP2, band interpolation and Boltzmann transport (18 atoms, 10 bands, 223 irreducible k-points): 5 s on 4 vCPUs (AMD EPYC).", "Together these used 18 vCPU-minutes."]}}